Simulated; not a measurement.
{"subject": "Diffusion of one Pt adatom on TiN(111), with a full layer of F in the places of the next N", "series": ["Adatoms on TiN(111), with a full layer of F in the places of the next N, in which the adatom changes"], "substrate": "The cell has Ti₄₈F₁₂N₃₆O₁₂ and one adatom, in 10.35 × 10.35 Å at 120°, and is 24.9 Å high. The slab was cut from the bulk crystal, with 7 atomic layers, of which 4 are Ti. The lowest 3 are held at the bulk's places. A held layer of O covers its back. Its lattice constants are r²SCAN+rVV10's. The full, ordered layer is an idealised ending. The clean slab was relaxed in each semilocal method, also from one random shake, which found nothing lower by over 0.02 eV.", "method": {"r²SCAN+rVV10": "Plane-wave PAW in the DFT code, with a cutoff of 570 eV (the middle of a smooth one), 3 × 3 k-points centred on Γ, Gaussian smearing of 0.15 eV extrapolated to zero, and a dipole correction. Sites and saddles were run without spin, unless a test of each found a lower magnetic state. Each site and saddle is converged to 0.03 eV/Å on DFT's own forces, and each saddle's DFT curvature along its path is negative or nearly zero, unless a doubt says otherwise. Forces had an SCF tolerance of 1e-6 eV an atom, which is looser than the default. Each energy had the default, and the program's search for lower electronic states.", "rev-vdW-DF2": "Converged in the same way in the same cell, with a cutoff of 510 eV. Its points began at r²SCAN+rVV10's, and it had no search of its own for other sites or paths.", "RPBE": "Converged in the same way in the same cell, with a cutoff of 510 eV. Its points began at r²SCAN+rVV10's, and it had no search of its own for other sites or paths.", "search": "The learned potential PET-MAD-S v1.6.0 and then PET-OMAD-S v1.0.0, corrected to this case's 7 r²SCAN+rVV10 points, proposed the structures. From 6 unlike places it found 1 site and traced 2 paths between sites. Exchange with the surface's atoms isn't covered. Every energy here is DFT's, but which sites a saddle joins, and the stability of each point in other directions, rest on that corrected potential. Two uncorrected potentials also relaxed starts on and between the surface's caps, and gave no new low site.", "left_out": "The energies have no zero-point or thermal part, and no spin–orbit coupling. The cell is neutral, and the surface has no defects but those named."}, "known_errors": ["Against 87 measured barriers on flat faces, mostly of metals, r²SCAN+rVV10's median error is 26% (0.08 eV), more often too high than too low, which misses our mark of 20%. Between cases that share an adatom or a substrate and differ by over 0.1 eV, it has the right order in 169 of 186 pairs, with a mean error of 47% of the mean difference. The measurements have errors too, and those of different laboratories sometimes differ severalfold. Only 9 of them aren't on metals (Ge(001), Si(001), TiO2(110), graphene), and there the median error is 31% (0.09 eV), or 26% in PBEsol.", "Against 26 measured adsorption energies of metal atoms, nearly all on metals, r²SCAN+rVV10's median error is 26% (0.53 eV; always guessing the measured median gives 15%), and it binds too strongly in 21. That misses our mark of 10%.", "A harder search from other starts, begun on another potential, was made for 19 random cases of this sort (4 slower ones, on the less symmetric faces above all, had not ended, and may do worse). It changed 1 of 18 barriers by over 0.03 eV (+0.12 eV), and 3 more had a value in only one of the searches. Rearranged structures are only met by chance, and it met one over 0.1 eV below the usual search's lowest in 4 of those cases. In one its lowest site was 0.1 eV (3%) lower.", "Thicker or wider slabs of this sort weren't tried with an adatom."], "meanings": "An adsorption energy is from the clean slab and the free atom, and is negative where the atom binds. A barrier for hopping is the highest saddle on the lowest route that was found from the adatom's lowest site to a copy of it, less that site's energy. A structure counts as rearranged, and not as a site, if an atom of the slab has left its place, or if the adatom lies over 2 Å below where it would touch the slab from above (by covalent radii). The capping F isn't counted in that height, so a site may lie between the caps or under them. At a site no such F has come off the slab.", "doubts": ["Some of these results are doubtful; see the notes after them."], "energies_eV": {"adsorption energy": {"r²SCAN+rVV10": -2.633, "rev-vdW-DF2": -2.34, "RPBE": -1.298}, "adsorption energy in the rearranged structure": {"r²SCAN+rVV10": -4.004}}, "not_found": ["r²SCAN+rVV10 has no barrier for hopping in the easiest direction, as the paths that were tried lead down into a rearranged structure."], "agreement_between_methods": ["The adsorption energy spans 1.335 eV among these 3 methods, or 64% of their mean size.", "They agree on the sign of each energy that more than one of them gives."], "sites_and_saddles_in_r²SCAN+rVV10": {"lowest site": {"nearest_neighbours_A": "1 Ti at 2.34, 2 Ti at 2.60", "height_over_the_clean_slab's_outermost_atom_A": 0.77, "most_displaced_atom_of_the_slab": "F, by 1.21 Å, with its neighbours 1 Ti at 1.95, 1 Ti at 2.07 Å", "adatom's_Bader_charge_e": -0.65, "adatom's_Hirshfeld_moment_muB": 0.0, "change_in_the_work_function_eV": 0.19, "atoms_around_the_adatom_A": "Pt 0.00 0.00 0.00; Ti 1.21 0.00 -2.00; Ti -1.22 -1.46 -1.77; Ti -1.22 1.46 -1.77; F -0.07 -2.60 -0.47; F -0.07 2.60 -0.47; F -2.58 0.00 -0.77; N -0.56 0.00 -3.08; F 3.02 0.00 -0.84; Ti 1.13 -2.97 -1.96; Ti 1.13 2.98 -1.96; F -2.41 -2.99 -0.84; F -2.41 3.00 -0.84; N 2.04 -1.51 -3.11; N 2.04 1.51 -3.11"}, "rearranged structure": {"energy_over_the_lowest_site_eV": -1.371, "nearest_neighbours_A": "1 Ti at 2.46, 2 Ti at 2.53", "height_over_the_clean_slab's_outermost_atom_A": 0.64, "most_displaced_atom_of_the_slab": "F, by 3.69 Å, with its neighbours 1 Ti at 1.95, 1 Ti at 2.07 Å", "adatom's_Bader_charge_e": -0.86, "adatom's_Hirshfeld_moment_muB": 0.0, "change_in_the_work_function_eV": 0.25, "atoms_around_the_adatom_A": "Pt 0.00 0.00 0.00; Ti 0.80 -1.38 -1.88; Ti -1.73 0.08 -1.84; Ti 0.80 1.54 -1.84; F 1.53 -2.65 -0.54; F -2.71 -1.46 -0.65; F 2.62 1.62 -0.65; F -2.68 1.59 -0.66; F -0.04 3.11 -0.67; N -0.91 -1.42 -2.97; N 1.69 0.08 -2.97; N -0.90 1.56 -2.99; F -0.61 -3.55 -0.35; F 3.38 -1.24 -0.35; Ti -1.73 -2.93 -1.83; Ti 3.40 0.04 -1.83; Ti -1.75 3.04 -1.91; Ti -0.05 0.09 -4.19"}}, "clean_surface": {"work_function_eV": {"r²SCAN+rVV10": 4.28, "rev-vdW-DF2": 4.67, "RPBE": 4.54}, "top_layer's_d_band_centre_from_the_Fermi_level_eV": {"r²SCAN+rVV10": {"Ti": 0.63}}}, "free_atom": {"moment_muB": {"r²SCAN+rVV10": 2.0, "rev-vdW-DF2": 2.0, "RPBE": 2.0}, "has_fractional_occupations_in": ["rev-vdW-DF2"]}, "notes_on_the_results": {"doubts": ["The search met a structure in which the atom has gone beneath the surface, or displaced or reacted with its atoms, and which is 1.37 eV lower in r²SCAN+rVV10. So any barriers are those of a metastable adatom, and the barrier to that structure, which wasn't calculated, may be lower."]}, "run_times": ["r²SCAN+rVV10 relaxation of a clean slab (108 atoms): 615 s on 16 vCPUs (AMD EPYC).", "search for sites and paths on the learned potential PET-MAD-S v1.6.0 (109 atoms): 335 s on 8 vCPUs (AMD EPYC).", "r²SCAN+rVV10 single points that steer the search in the DFT code, 2 runs (109 atoms): 17 to 21 s each on one H100.", "search for sites and paths on the learned potential PET-OMAD-S v1.0.0, corrected to the DFT points so far, 3 runs (109 atoms): 140 to 355 s each on 8 vCPUs (Intel Xeon).", "r²SCAN+rVV10 points that settle a minimum, and its search for lower states, in the DFT code, 2 runs (109 atoms): 53 to 55 s each on one H100.", "search for sites between the caps, on the learned potential PET-MAD-S v1.6.0 (109 atoms): 60 s on 16 vCPUs (AMD EPYC).", "search for sites between the caps, on the learned potential PET-OMAD-S v1.0.0 (109 atoms): 63 s on 16 vCPUs (AMD EPYC).", "r²SCAN+rVV10 single point of a clean slab, with the search for lower states, in the DFT code (108 atoms): 613 s on 16 vCPUs (AMD EPYC).", "r²SCAN+rVV10 states of a free atom in the DFT code (1 atoms): 323 s on 8 vCPUs (AMD EPYC).", "rev-vdW-DF2 relaxation of a clean slab, 2 runs (108 atoms): 41 to 285 s each on 16 vCPUs (AMD EPYC).", "rev-vdW-DF2 single point of a clean slab, with the search for lower states, in the DFT code (108 atoms): 246 s on 16 vCPUs (AMD EPYC).", "rev-vdW-DF2 states of a free atom in the DFT code (1 atoms): 52 s on 8 vCPUs (AMD EPYC).", "rev-vdW-DF2 points that settle a minimum, and its search for lower states, in the DFT code (109 atoms): 46 s on one H100.", "RPBE relaxation of a clean slab, 2 runs (108 atoms): 29 to 284 s each on 16 vCPUs (AMD EPYC).", "RPBE single point of a clean slab, with the search for lower states, in the DFT code (108 atoms): 239 s on 16 vCPUs (AMD EPYC).", "RPBE states of a free atom in the DFT code (1 atoms): 31 s on 8 vCPUs (AMD EPYC).", "RPBE points that settle a minimum, and its search for lower states, in the DFT code (109 atoms): 42 s on one H100."]}